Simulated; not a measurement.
{"formula": "MnAsTe4", "space_group": "P2/m", "property": "plasma frequency and Fermi velocity", "method": {"name": "r²SCAN+rVV10", "program": "The DFT code and BoltzTraP2 26.3.1", "known_error": "In our tests on 28 metals, its plasma frequencies missed the measured ones by 13% in the median and were mostly too high, most of all in the magnets Fe and FeSn, at 1.7 and 2.6 times the measured."}, "notes": ["BoltzTraP2 interpolated the bands from 871 irreducible k-points. The sums over the Fermi surface are at 300 K, without spin–orbit coupling. The plasma frequency is Drude's, unscreened. All electrons are taken to have one mean free path λ, which isn't calculated. Correlations that make electrons heavier are left out.", "These are the figures of the magnetic order that is given, and can change much with that order.", "The remaining notes are on the crystal's structure and ground state.", "r²SCAN+rVV10 can give a metal moments that are too large, or that the real one lacks, and can choose the wrong order."], "caution": "The crystal's structure or ground state is in some doubt; see the notes after the results.", "values": {"plasma_frequency_eV": 2.98, "rms_fermi_velocity_1e5_m_per_s": 4.2, "resistivity_times_mean_free_path_1e-16_ohm_m2": 25.2, "lowest_plasma_frequency_eV": 2.63, "highest_plasma_frequency_eV": 3.4, "resistivity_times_mean_free_path_along_best_axis_1e-16_ohm_m2": 20.1, "resistivity_times_mean_free_path_along_worst_axis_1e-16_ohm_m2": 32.6, "spin_polarisation_of_current_percent": 20}, "structure": {"cell": {"a": 6.755, "b": 3.811, "c": 6.9, "beta": 110.78}, "sites": [["Mn", "1a", 0, 0, 0], ["As", "1f", 0, 0.5, 0.5], ["Te", "2m", 0.2608, 0, 0.7808], ["Te", "2n", 0.2481, 0.5, 0.2434]], "relaxed_in": "r²SCAN+rVV10", "starting_structure": "a calculated one from the Alexandria database"}, "ground_state": {"method": "r²SCAN+rVV10", "program": "dft", "energy_above_hull_meV_per_atom": 62, "magnetic_order": "ferromagnetic", "kind_of_order_is_decided_in_this_method": false}, "notes_on_the_results": {"notes": ["The plasma frequency is 3.40 eV along b, 2.87 at 16° from the normal to the bc plane and 2.63 at 16° from c, with a root mean square of 2.98.", "The resistivity times λ is 20.1 × 10⁻¹⁶ Ω m² along b, 25.9 at 17° from the normal to the bc plane and 32.6 at 17° from c, with a harmonic mean of 25.2.", "The mean plasma frequency is 2.31 eV for the majority spin and 1.88 eV for the minority spin, which add in squares. In these sums the two spins have 0.30 and 0.23 states per eV and atom, with root-mean-square velocities of 4.35 and 4.01 × 10⁵ m/s. With one relaxation time, the current's spin polarisation is 20%, in favour of the majority spin.", "The remaining notes are on the crystal's structure and ground state.", "The magnetic order is undecided, since the lowest states are too close to rank with confidence."]}, "run_times": {"this_property": ["r²SCAN+rVV10 single point with band energies, 5 runs (6 atoms, 560 k-points, spin-polarised): from 22 s (bands at 126 k-points) to 31 s (bands at 871 k-points) on 16 vCPUs (AMD EPYC), summing to 2.1 min.", "BoltzTraP2, band interpolation and Boltzmann transport, 3 runs (6 atoms, 10 bands): from 6 s (126 irreducible k-points) to 9 s (871 irreducible k-points) on 4 vCPUs (AMD EPYC), summing to 24 s.", "Together these used 35 vCPU-minutes."]}}